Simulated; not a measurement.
{"formula": "BaIn2As", "space_group": "P4mm", "property": "relaxed structure and formation energy", "method": {"name": "r²SCAN+rVV10", "program": "dft"}, "notes": ["A learned potential took the relaxation's first steps, and DFT finished it. No distortion of lower symmetry was looked for, except any that an order of spins or orbitals brings, so the crystal may be unstable against one.", "The hull is built from a list of measured and predicted phases of these elements, in the same method. Most of those were relaxed by a learned potential and then loosely by DFT, which in a few left the potential's cell as it was.", "The states at the Fermi level are averaged over about 0.1 eV.", "The formation energy is relative to bcc Ba, fcc In and grey As.", "Our list of phases has no other structure of this formula, so none was compared."], "values": {"formation_energy_eV_per_atom": -0.689, "energy_above_hull_meV_per_atom": 105, "cohesive_energy_eV_per_atom": 3.33, "band_gap_eV": 0.0, "states_at_fermi_level_per_eV_per_atom": 0.22, "unenhanced_sommerfeld_coefficient_mJ_per_K2_per_mol_of_atoms": 0.51, "density_g_per_cm3": 6.1, "volume_Å3_per_atom": 30.08, "magnetic_order": "none", "dimensions_of_bonding": 3, "is_polar": true, "nearest_neighbours_Å": {"In–As": 2.97, "Ba–As": 3.37}, "neighbours": {"Ba": "4 As at 3.37 Å and 4 In at 3.67 Å", "In": "2 As at 2.97 Å, 4 In at 3.11 Å and 2 Ba at 3.67 Å", "As": "4 In at 2.97 Å and 4 Ba at 3.37 Å"}, "lowest_mixture_of_other_formulas": [{"formula": "BaInAs", "space_group": "Pnma", "share_of_atoms": 0.375, "formation_energy_eV_per_atom": -1.016, "structure_is_from": "OQMD"}, {"formula": "BaIn4", "space_group": "I4/mmm", "share_of_atoms": 0.312, "formation_energy_eV_per_atom": -0.516, "structure_is_from": "the Materials Project"}, {"formula": "BaIn2As2", "space_group": "P2_1/m", "share_of_atoms": 0.312, "formation_energy_eV_per_atom": -0.805, "structure_is_by_analogy": true}], "energy_above_that_mixture_meV_per_atom": 105}, "structure": {"cell": {"a": 4.392, "c": 6.238}, "sites": [["Ba", "1a", 0, 0, 0], ["In", "2c", 0.5, 0, 0.4713], ["As", "1b", 0.5, 0.5, 0.7921]], "relaxed_in": "r²SCAN+rVV10", "before_relaxation": {"source": "a calculated one from the Alexandria database", "space_group": "P4mm", "cell": {"a": 4.476, "c": 6.281}, "sites": [["Ba", "1a", 0, 0, 0], ["In", "2c", 0.5, 0, 0.4747], ["As", "1b", 0.5, 0.5, 0.7994]]}}, "notes_on_the_results": {"notes": ["Through its 4 As, Ba shares edges with 4 Ba, and corners with 4 Ba (Ba–As–Ba 135°). That count leaves out In.", "No moments survive from a start with parallel spins."], "on_the_method": {"known_error": "On compounds with a large volume per atom in our tests, it missed measured formation enthalpies by 0.06 eV per atom and volumes by 1.7% on average. Its competing phases and elements may have used any of our builds. Put on one zero, their energies agreed within 0.13 meV per atom in nine of ten, but about one magnetic run in fifty ended in another state."}}, "run_times": {"relaxation_and_ground_state": ["The learned potential PET-MAD, first guess at the structure, which DFT may not use (4 atoms): 9 s on 4 vCPUs (AMD EPYC).", "r²SCAN+rVV10 single point, 3 runs (4 atoms): from 6 s (256 k-points, light settings) to 9 s (256 k-points, spin-polarised, light settings) on 4 vCPUs (AMD EPYC), summing to 24 s.", "r²SCAN+rVV10 relaxation (4 atoms, 294 k-points, 6 steps): 14 s on 4 vCPUs (AMD EPYC).", "r²SCAN+rVV10 relaxation (4 atoms, 1,694 k-points, 4 steps): 15 s on 16 vCPUs (AMD EPYC).", "r²SCAN+rVV10 single point with band energies (4 atoms, 392 k-points, bands at 186 k-points): 14 s on 4 vCPUs (AMD EPYC).", "Together these used 8.1 vCPU-minutes."]}}